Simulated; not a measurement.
{"formula": "CoPS3", "space_group": "C2/m", "property": "the elastic constants, and the bulk, shear and Young's moduli, in a hybrid", "method": {"name": "small strains in a hybrid, starting from the crystal as relaxed in r²SCANh", "program": "dft", "run_in": "r²SCANh", "as_run": ["The DFT code strained the relaxed crystal in r²SCANh. Its stresses aren't corrected for its coarse k-mesh, since we make no such correction for a magnetic insulator."], "by_quantity": ["bulk modulus: r²SCANh, Hill's mean"], "in_general": "The crystal is strained slightly along each independent direction, in the hybrid that relaxed it and its own magnetic order. Each cell's atoms are relaxed on a coarse k-mesh, and r²SCAN's change of stress on a fine one corrects for that, except in a magnetic or correlated insulator, or where a strain nearly closes r²SCAN's gap. The moduli are Hill's means at 0 K. The DFT code relaxes the crystal and each strained cell's atoms, and gives the stresses. Our own scripts combine them and fit the constants."}, "notes": ["The DFT code strained the relaxed crystal in r²SCANh. Its stresses aren't corrected for its coarse k-mesh, since we make no such correction for a magnetic insulator."], "caution": "Some of these results are doubtful; see the notes after them.", "values": {"bulk_modulus_in_GPa": 28, "shear_modulus_in_GPa": 18, "Young's_modulus_in_GPa": 44}, "structure": {"cell": {"a": 5.92, "b": 10.27, "c": 6.916, "beta": 106.78}, "sites": [["Co", "4g", 0, 0.1674, 0], ["P", "4i", 0.4443, 0, 0.8364], ["S", "4i", 0.245, 0, 0.2333], ["S", "8j", 0.254, 0.1669, 0.7664]], "relaxed_in": "r²SCANh", "starting_structure": "a calculated one from the Materials Project"}, "notes_on_the_results": {"notes": ["Elastic constants in GPa (atoms relaxed under strains of about 1%, x along a and y in the plane of a and b): C₁₁ = 130, C₁₂ = 37.5, C₁₃ = 2.6, C₂₂ = 132, C₂₃ = 2.9, C₃₃ = 16.8, C₄₄ = 4.1, C₅₅ = 4.9, C₆₆ = 46.6, C₁₅ = 0.6, C₂₅ = −0.8, C₃₅ = 0.2, C₄₆ = −1.0.", "A polycrystal, by Hill's mean: bulk modulus 27.6 GPa, shear modulus 17.7 GPa, Young's modulus 43.9 GPa, Poisson's ratio 0.24. The crystal is so anisotropic that the mean is only a rough guide, since Reuss's and Voigt's bounds put the bulk modulus between 14.7 and 40.5 GPa and the shear modulus between 8.6 and 26.9 GPa."]}, "run_times": {"this_calculation": ["r²SCANh relaxation in a fixed cell for the elastic constants, 5 runs (20 atoms, 30 k-points, spin-polarised): from 53 s (3 steps) to 4.6 min (5 steps) on 16 vCPUs, summing to 10 min.", "r²SCANh relaxation in a fixed cell for the elastic constants, 4 runs (20 atoms, 30 k-points, spin-polarised, 5 steps): 55 to 66 s each on 32 vCPUs (AMD EPYC), summing to 4.0 min.", "Together these used 4.9 vCPU-hours."]}}